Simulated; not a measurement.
{"formula": "Na2Cd(PO4)F", "space_group": "Pnma", "property": "spin–orbit splittings at the band edges", "method": {"name": "r²SCAN with spin–orbit coupling", "program": "dft", "known_error": "In our tests on 11 semiconductors with no atom heavier than tellurium, r²SCAN's split-off energies were typically 5% under the measured ones (in Carrier and Wei, arXiv:cond-mat/0403409), while its gaps are usually too narrow, and its spin splittings have had only one test against measurement (Sakano et al., arXiv:1205.3005)."}, "notes": ["The bands, and so the gap, were made self-consistent with spin–orbit coupling, with no atom moved.", "The crystal has an inversion, which with time reversal keeps every level twofold, so no band's spins are split.", "Coordinates of k are in the reciprocal axes of the conventional cell.", "The remaining notes are on the crystal's structure and ground state.", "The gap in r²SCAN is typically 20 to 30% too narrow, by our tests."], "values": {"r²SCAN_gap_without_the_coupling_eV": 3.81, "r²SCAN_gap_with_the_coupling_eV": 3.8, "valence_top_at": "zone-boundary point k = (0, 0.5, 0.5)", "conduction_bottom_at": "Γ", "valence_spin_splitting_meV": 0, "valence_spin_splitting_coefficient_α_eV_Å": 0, "conduction_spin_splitting_meV": 0, "conduction_spin_splitting_coefficient_α_eV_Å": 0}, "structure": {"cell": {"a": 5.359, "b": 6.852, "c": 12.262}, "sites": [["Na", "8d", 0.2398, 0.009, 0.1744], ["Cd", "4c", 0.2716, 0.25, 0.4085], ["P", "4c", 0.2862, 0.25, 0.9228], ["O", "4c", 0.0769, 0.25, 0.5702], ["O", "4c", 0.1795, 0.25, 0.0394], ["O", "8d", 0.1986, 0.0682, 0.8593], ["F", "4c", 0.0042, 0.25, 0.265]], "relaxed_in": "r²SCAN", "starting_structure": "a calculated one from the Materials Cloud three-dimensional crystals database, as copied in the data set Massive Atomic Diversity"}, "ground_state": {"method": "r²SCAN", "program": "dft", "energy_above_hull_meV_per_atom": 0, "magnetic_order": "none"}, "notes_on_the_results": {"notes": ["Without the coupling, neither edge is a threefold level that lies clear of the other bands, so no split-off energy is given."]}, "run_times": {"this_property": ["r²SCAN+SOC single point with band energies (36 atoms, 24 k-points, with a search for the band edges over many further k-points): 31 s on 16 vCPUs (AMD EPYC)."]}}